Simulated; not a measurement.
{"material": "amorphous SiO₂/largely crystalline HfO₂ with an oxide layer of 50% Mg and 50% Tm, at 3.6×10¹⁴ cations/cm²", "family": "thinner and thicker dipole layers between amorphous silica and largely crystalline hafnia", "design": {"dopant": "Mg", "codopant": "Tm", "share": 50, "cations": 4}, "added_cations_1e14_per_cm2": {"Mg": 1.81, "Tm": 1.81}, "method": "Learned potentials made this structure. NEP89 quenched the two films, and PET-MAD relaxed them, and then, with every mass set to 25 u, melted the middle of the stack at 5000 K, held it at 3200 K for 4.5 ps, cooled it to 1400 K in 9 ps and then to 100 K, and relaxed it. r²SCAN in our DFT code at 500 eV (PAW, Γ point, dipole correction) then relaxed it for up to 12 steps, towards 0.12 eV/Å. Atoms tagged 0 stayed where the potentials put them, and those tagged 2 moved as one body. The undoped stacks' and crystalline oxides' values were calculated beforehand in our DFT code, with the same PAW files. A threshold shift is the vacuum step of a blank, which is the same stack with a layer of HfO₂, less this stack's. The learned potential is poor for open 4f shells, so it melted Lu in place of Tm, and only the DFT relaxation tells the two apart. There Tm is trivalent, with its 4f electrons held in the core, so their levels are left out of the gap. The blank's layer has as many cations as this one. What HSE06 adds to the blank is taken from a blank with eight. No cell was tested for whether bonds still join the silica to the hafnia.", "check_against_measurements": "At this dose the method failed its check. With La, Al and Y, mean shifts from the blank were 0.165 V off, where predicting no shift gives 0.166, though the three came out in the measured order. From the stack with no layer, which wasn't the check's zero, they were 0.05 V off. The measured values were interpolated or scaled from other doses, and the other elements and quantities are unchecked at this one. Measured with Mg alone, in other stacks: −0.2 V (Ritzenthaler et al., ICICDT 2015) and −0.5 V (Sato et al., VLSI Symposium 2008), both at unknown doses. No measured shift was compared for Tm.", "limits": "There is no silicon channel, gate metal or fixed charge, and the layer was put at the interface by hand. The potentials have no explicit long-range electrostatics. PET-MAD's energies favour large dipoles more than r²SCAN's do, so it probably exaggerates differences between layers. The slab's free faces can set its gap. The melt's height is fixed by an assumed volume for each oxide, which the added thickness mostly repeats.", "note": "This is one small glass. Its step scatters from glass to glass by 0.6 to 1.2 V, depending on the layer, so only the mean of many is a prediction. A state's shares are as our DFT code divides it among the atoms, and another division would give other shares.", "caution": "Some of these results are doubtful; see the notes after them.", "zero_of_the_shifts": "The blank only adds HfO₂ to HfO₂, which should shift nothing, yet its vacuum step lies 0.21 ± 0.05 V from that of the stack with no layer, for an unknown cause. So the zero of these shifts is unsure by about that much, and those from the blank were mostly more negative than the measured ones.", "threshold_shift_of_all_cells_V": {"mean": -0.26, "standard_error": 0.084, "cells": 127, "mean_from_the_stack_with_no_layer": -0.047}, "r2SCAN": {"vacuum_step_hafnia_less_silica_eV": -2.285, "slab_gap_eV": 3.774, "highest_filled_state_shares": {"O": 0.96, "Si": 0.03, "Hf": 0.01, "Mg": 0.0, "Tm": 0.0}, "lowest_empty_state_shares": {"O": 0.39, "Si": 0.0, "Hf": 0.61, "Mg": 0.0, "Tm": 0.0}, "threshold_shift_V": 1.298, "largest_force_left_eV_per_angstrom": 0.116, "dopants": {"Mg": {"effective_coordination_number": 5.15, "oxygen_bond_angstrom": 2.078, "share_of_its_oxygens_on_Si": 0.36, "share_of_its_oxygens_on_Hf": 0.82}, "Tm": {"effective_coordination_number": 5.03, "oxygen_bond_angstrom": 2.221, "share_of_its_oxygens_on_Si": 0.0, "share_of_its_oxygens_on_Hf": 1.0}}, "Si_O_Si_bridges": 44, "oxygens_on_one_Si": 10, "O_O_bonds": 0}, "structure_from_the_learned_potentials": {"cell_angstrom": [10.5, 10.5, 28.0], "elements": "O O O O O O Si O O O O Si O Si O O O O O O Si Si O O O Si O O Si Si O O Si O O O Si Si O O O Si O Si O Si O O O O O Si Si Si O O Si Si O Si O Si O Si O O O Si O O O Si O O O Hf O O O Hf Hf Hf O O O Hf Hf O O O O O O O O O O O Hf O O Hf O Hf O Hf O O Hf Hf O O Hf O O Hf Hf Hf O O O O O Hf Hf Hf O O O O O O Hf O O O Hf Hf O O Hf Hf O O O O O Mg Mg Tm Tm O O", "tags": "100011010110110101000100011010111101001101001011100110001101101100100010121122221211212212122221111112212112212121122112222121111212211211122212111111111", "positions_angstrom": [[10.266, 5.057, 12.663], [0.661, 9.747, 8.425], [6.392, 0.08, 6.161], [7.056, 6.276, 8.05], [9.283, 1.11, 12.076], [6.619, 4.434, 9.976], [3.548, 4.322, 8.672], [1.315, 0.503, 13.085], [1.014, 5.761, 5.802], [1.781, 9.175, 10.904], [3.956, 5.816, 14.707], [2.032, 4.522, 6.101], [2.858, 7.014, 11.779], [6.507, 9.468, 10.196], [0.21, 8.219, 6.307], [8.718, 2.176, 9.733], [8.786, 9.761, 7.15], [3.545, 5.4, 9.828], [6.623, 9.384, 8.575], [3.448, 2.837, 9.32], [7.683, 5.137, 8.981], [7.412, 0.452, 17.557], [4.848, 4.446, 7.703], [6.923, 8.059, 6.225], [3.56, 4.6, 5.45], [10.355, 6.018, 9.761], [5.194, 6.546, 11.426], [0.083, 6.417, 8.214], [1.576, 10.215, 9.71], [8.781, 2.547, 8.175], [5.004, 9.234, 10.842], [2.529, 4.649, 12.205], [1.468, 7.812, 11.71], [0.694, 9.293, 18.34], [0.452, 0.403, 6.047], [0.746, 2.816, 12.233], [10.4, 6.648, 6.604], [6.131, 1.59, 6.728], [0.674, 4.674, 10.242], [0.996, 5.507, 15.231], [1.228, 3.154, 5.652], [0.973, 4.334, 11.803], [7.602, 1.926, 7.287], [0.953, 1.858, 6.613], [0.327, 7.166, 10.761], [5.069, 4.354, 6.096], [8.776, 5.802, 9.979], [7.131, 8.292, 11.185], [7.122, 2.667, 11.82], [2.431, 1.623, 7.223], [10.278, 2.245, 7.668], [0.421, 1.261, 11.971], [8.071, 1.575, 11.085], [3.51, 1.493, 8.415], [5.62, 2.829, 5.776], [5.017, 1.381, 7.881], [5.607, 8.031, 11.842], [6.477, 4.16, 11.578], [8.871, 6.285, 6.117], [3.782, 5.662, 11.414], [0.819, 0.956, 10.43], [7.275, 6.494, 6.459], [8.88, 6.446, 14.321], [8.81, 5.121, 13.394], [2.263, 4.556, 7.713], [8.531, 4.134, 8.043], [7.136, 0.373, 10.632], [10.399, 9.663, 6.98], [6.222, 5.468, 5.704], [3.064, 0.186, 9.224], [6.128, 1.55, 16.805], [7.186, 9.444, 7.04], [6.257, 9.797, 17.642], [4.01, 10.32, 22.538], [3.868, 9.189, 18.343], [9.504, 8.045, 18.45], [9.246, 2.674, 20.537], [7.506, 7.88, 22.493], [7.512, 10.323, 22.541], [5.757, 3.921, 22.121], [5.669, 3.014, 18.309], [7.509, 1.263, 21.016], [0.894, 7.909, 13.227], [7.46, 1.426, 18.926], [4.008, 2.627, 22.488], [0.102, 7.347, 14.961], [4.012, 6.508, 21.015], [9.259, 0.144, 20.727], [5.638, 7.299, 16.502], [4.006, 5.071, 22.546], [0.568, 6.775, 18.932], [2.252, 2.667, 20.535], [0.512, 5.067, 22.55], [9.254, 7.921, 20.535], [5.761, 0.144, 20.723], [6.339, 4.159, 16.446], [9.386, 7.107, 16.746], [7.422, 4.078, 18.723], [2.363, 2.426, 18.33], [5.483, 2.749, 14.19], [9.386, 4.147, 16.973], [5.762, 9.173, 22.113], [5.755, 2.671, 20.533], [4.313, 7.796, 15.062], [7.507, 5.072, 22.55], [9.006, 2.857, 18.437], [7.461, 5.086, 12.509], [0.502, 2.625, 22.491], [9.256, 3.922, 22.125], [5.536, 8.011, 18.388], [5.761, 5.392, 20.731], [4.18, 1.504, 18.844], [7.509, 6.511, 21.021], [3.979, 6.687, 18.88], [0.319, 1.702, 18.741], [2.263, 9.17, 22.113], [0.513, 6.505, 21.018], [0.032, 0.215, 16.963], [3.916, 3.85, 17.904], [2.268, 7.916, 20.529], [7.502, 2.629, 22.493], [4.016, 7.878, 22.486], [9.26, 5.395, 20.738], [2.286, 7.982, 18.4], [4.009, 1.258, 21.013], [0.273, 3.652, 15.51], [7.51, 7.04, 18.749], [0.265, 9.307, 15.638], [2.561, 7.37, 16.489], [0.518, 7.876, 22.485], [8.735, 9.873, 17.767], [2.261, 5.389, 20.728], [9.26, 9.174, 22.118], [2.249, 0.895, 17.006], [8.754, 3.79, 14.431], [0.51, 10.316, 22.544], [6.974, 2.783, 15.248], [2.222, 0.906, 14.805], [1.435, 3.736, 17.164], [2.257, 0.141, 20.724], [0.508, 1.257, 21.018], [2.258, 3.921, 22.121], [0.344, 1.609, 15.459], [5.762, 7.92, 20.529], [4.883, 4.281, 11.957], [5.336, 8.231, 13.431], [3.661, 9.902, 15.28], [3.934, 3.901, 13.695], [4.318, 0.154, 17.14], [2.904, 5.249, 16.434], [7.746, 5.692, 17.027], [8.572, 1.51, 16.76], [2.542, 2.872, 14.746]]}, "structure_after_r2SCAN": {"cell_angstrom": [10.5, 10.5, 28.0], "elements": "O O O O O O Si O O O O Si O Si O O O O O O Si Si O O O Si O O Si Si O O Si O O O Si Si O O O Si O Si O Si O O O O O Si Si Si O O Si Si O Si O Si O Si O O O Si O O O Si O O O Hf O O O Hf Hf Hf O O O Hf Hf O O O O O O O O O O O Hf O O Hf O Hf O Hf O O Hf Hf O O Hf O O Hf Hf Hf O O O O O Hf Hf Hf O O O O O O Hf O O O Hf Hf O O Hf Hf O O O O O Mg Mg Tm Tm O O", "tags": "100011010110110101000100011010111101001101001011100110001101101100100010121122221211212212122221111112212112212121122112222121111212211211122212111111111", "positions_angstrom": [[10.221, 5.009, 12.591], [0.661, 9.747, 8.425], [6.392, 0.08, 6.161], [7.056, 6.276, 8.05], [9.207, 1.08, 12.048], [6.603, 4.413, 9.94], [3.548, 4.322, 8.672], [1.216, 0.425, 13.002], [1.014, 5.761, 5.802], [1.799, 9.117, 10.838], [3.838, 5.829, 14.59], [2.032, 4.522, 6.101], [2.958, 7.041, 11.85], [6.476, 9.509, 10.176], [0.21, 8.219, 6.307], [8.694, 2.178, 9.734], [8.786, 9.761, 7.15], [3.502, 5.435, 9.796], [6.623, 9.384, 8.575], [3.448, 2.837, 9.32], [7.683, 5.137, 8.981], [7.28, 0.52, 17.354], [4.848, 4.446, 7.703], [6.923, 8.059, 6.225], [3.56, 4.6, 5.45], [10.358, 5.955, 9.733], [5.24, 6.526, 11.303], [0.083, 6.417, 8.214], [1.581, 10.203, 9.691], [8.781, 2.547, 8.175], [4.976, 9.198, 10.774], [2.465, 4.663, 12.108], [1.533, 7.776, 11.68], [0.554, 9.401, 18.201], [0.452, 0.403, 6.047], [0.694, 2.779, 12.212], [10.4, 6.648, 6.604], [6.131, 1.59, 6.728], [0.594, 4.551, 10.158], [0.946, 5.534, 15.1], [1.228, 3.154, 5.652], [0.927, 4.285, 11.723], [7.602, 1.926, 7.287], [0.953, 1.858, 6.613], [0.444, 7.018, 10.768], [5.069, 4.354, 6.096], [8.771, 5.812, 9.983], [7.145, 8.35, 11.152], [7.116, 2.725, 11.84], [2.431, 1.623, 7.223], [10.278, 2.245, 7.668], [0.342, 1.232, 11.919], [8.007, 1.602, 11.069], [3.51, 1.493, 8.415], [5.62, 2.829, 5.776], [5.017, 1.381, 7.881], [5.621, 8.009, 11.748], [6.438, 4.198, 11.539], [8.871, 6.285, 6.117], [3.798, 5.669, 11.371], [0.777, 0.919, 10.399], [7.275, 6.494, 6.459], [8.875, 6.488, 14.206], [8.761, 5.162, 13.298], [2.263, 4.556, 7.713], [8.531, 4.134, 8.043], [7.002, 0.45, 10.633], [10.399, 9.663, 6.98], [6.222, 5.468, 5.704], [3.064, 0.186, 9.224], [5.985, 1.581, 16.611], [7.186, 9.444, 7.04], [6.154, 9.842, 17.463], [3.874, 10.417, 22.323], [3.758, 9.261, 18.157], [9.374, 8.14, 18.258], [9.11, 2.77, 20.321], [7.37, 7.976, 22.277], [7.376, 10.419, 22.326], [5.621, 4.018, 21.905], [5.566, 3.078, 18.103], [7.373, 1.359, 20.8], [0.946, 7.925, 13.181], [7.321, 1.503, 18.716], [3.871, 2.724, 22.272], [0.113, 7.39, 14.888], [3.876, 6.604, 20.799], [9.123, 0.24, 20.512], [5.477, 7.347, 16.3], [3.87, 5.167, 22.331], [0.45, 6.868, 18.728], [2.116, 2.764, 20.32], [0.376, 5.164, 22.335], [9.118, 8.018, 20.32], [5.625, 0.241, 20.508], [6.241, 4.184, 16.246], [9.307, 7.173, 16.585], [7.32, 4.149, 18.509], [2.247, 2.472, 18.137], [5.334, 2.713, 14.048], [9.334, 4.215, 16.796], [5.626, 9.269, 21.898], [5.619, 2.767, 20.317], [4.173, 7.823, 14.854], [7.371, 5.168, 22.335], [8.892, 2.933, 18.217], [7.388, 5.168, 12.452], [0.366, 2.722, 22.276], [9.12, 4.018, 21.91], [5.412, 8.059, 18.166], [5.625, 5.488, 20.515], [4.072, 1.562, 18.64], [7.373, 6.607, 20.805], [3.81, 6.754, 18.638], [0.198, 1.785, 18.553], [2.127, 9.266, 21.898], [0.377, 6.601, 20.803], [-0.097, 0.298, 16.785], [3.808, 3.907, 17.756], [2.132, 8.013, 20.313], [7.366, 2.725, 22.278], [3.88, 7.974, 22.271], [9.124, 5.491, 20.523], [2.144, 8.115, 18.19], [3.873, 1.355, 20.798], [0.216, 3.685, 15.294], [7.382, 7.105, 18.534], [0.212, 9.379, 15.507], [2.332, 7.483, 16.262], [0.381, 7.972, 22.27], [8.611, 9.962, 17.58], [2.124, 5.486, 20.513], [9.124, 9.27, 21.903], [2.134, 0.928, 16.84], [8.663, 3.832, 14.32], [0.374, 10.413, 22.328], [6.854, 2.787, 15.057], [2.138, 0.911, 14.674], [1.351, 3.777, 16.979], [2.121, 0.238, 20.509], [0.372, 1.354, 20.802], [2.122, 4.017, 21.905], [0.23, 1.652, 15.285], [5.626, 8.016, 20.313], [4.838, 4.305, 11.911], [5.337, 8.207, 13.332], [3.592, 9.941, 15.114], [3.817, 3.91, 13.61], [4.236, 0.216, 16.962], [2.801, 5.342, 16.359], [7.676, 5.735, 16.789], [8.419, 1.584, 16.54], [2.424, 2.885, 14.614]]}, "notes_on_the_results": {"known_limit": "Where our DFT code holds a lanthanide's 4f shell in the core, it uses pslibrary's PAW files with an added f projector. That projector was set by agreement with VASP, so a repeat in VASP isn't wholly independent. "}, "run_times": ["melt and quench of 2 cells with the learned potential PET-MAD, 64 runs (153 atoms): 1,889 to 3,567 s each on 4 vCPUs (AMD EPYC, Intel Xeon).", "r²SCAN relaxation in our DFT code, 128 runs (153 atoms): 100 to 646 s each on 16 vCPUs (AMD EPYC, Intel Xeon).", "HSE06 single point in our DFT code, 4 runs (153 atoms): 414 to 759 s each on 16 vCPUs (AMD EPYC)."]}